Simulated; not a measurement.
{"material": "amorphous Si₈₁Ba₁₉ oxide", "family": "silicate glasses and oxynitrides", "design": {"base": "Si", "second": "Ba", "second_percent": 19, "third": null, "third_percent": 0, "fourth": null, "fourth_percent": 0, "nitrogen": 0}, "nominal_atomic_percent": {"Ba": 6.76, "O": 64.41, "Si": 28.83}, "method": "One cell of this glass, which learned potentials quenched from the melt and DFT then relaxed. One cell's values scatter about the glass's. Springs kept the hot anions from pairing. So fast a quench leaves more disorder than a real glass has, and the composition may really crystallise or unmix. VASP then calculated the cells in r²SCAN+rVV10 at one k-point, without spin. A cell counts as relaxed if no force is over 0.15 eV/Å. A learned potential proposes how the ions follow a strain or a field, and directions in which it slides are pinned. That can leave one cell's modulus a fifth too high. The moduli are Voigt's averages, an upper bound. Neighbours are counted within 1.32 times the cation's usual distance to its three nearest anions, and their means are over the cations. The mean bond length averages each kind of bond's median. The formation energy is from the elements' crystals and molecules, whose runs had their own cutoff and k-meshes, with no correction. The electrons' responses are plain r²SCAN's. The spectrum is of independent electrons on a finer mesh, with the empty bands raised by HSE06's shift. Tauc's line is fitted where α is 30,000 to 200,000 per cm, and no gap is given where it ends well below the cells' lowest transitions. The index is at 633 nm, from ε∞ in a finite field, with that spectrum's dispersion.", "check_against_measurements": {"summary": "Against measurements on dense films and bulk glasses of oxides and oxynitrides, this method's mean error, and its root-mean-square error in a change, were: density 1% low and 5% (45 cases); Young's modulus 18% low and 21% (29 cases); index 1% high and 3% (34 cases); dielectric constant κ 3% low and 37% (76 cases); Tauc gap 13% low and 23% (31 cases, and 1 with no value). Over amorphous materials of all sorts, they were 1% high and 2% for 50 bond lengths, and 1% high and 13% for 53 coordination numbers. No formation energy or thermal conductivity was compared.", "properties": {"density": {"bar": "met", "least_change_taken_as_resolved": "12%"}, "Young's modulus": {"bar": "missed, with an error in a change of 21% (23% among films), against a bar of 11% and 64% for predicting no change", "least_change_taken_as_resolved": "26%"}, "refractive index": {"bar": "missed, with an error in a change of 4.1% among films, against a bar of 3.5% and 19% for predicting no change", "least_change_taken_as_resolved": "7%"}, "dielectric constant κ": {"bar": "missed, with an error in a change of 37% (45% among films), against a bar of 15% and 90% for predicting no change", "least_change_taken_as_resolved": "57%"}, "Tauc gap": {"bar": "missed, with an error in a change of 23%, against a bar of 9% and 39% for predicting no change", "least_change_taken_as_resolved": "26%"}, "mean bond length": {"bar": "missed, with an error in a change of 2.7% among films, against a bar of 2% and 22% for predicting no change", "least_change_taken_as_resolved": "4%"}, "mean coordination number": {"bar": "missed, with an error in a change of 13% (15% among films), against a bar of 10% and 69% for predicting no change", "least_change_taken_as_resolved": "17%"}}}, "atoms_in_the_cell": {"Ba": 7, "O": 65, "Si": 29}, "density_g_per_cm3": 2.897, "youngs_modulus_gpa": 56.158, "mean_coordination": 4.667, "mean_bond_length_angstrom": 2.002, "formation_energy_ev_per_atom": -3.063, "bulk_modulus_gpa": 40.351, "shear_modulus_gpa": 22.143, "failures": [], "structure_from_the_learned_potential": {"cubic_cell_side_angstrom": 11.795, "positions_angstrom": {"Ba": [[8.481, 7.89, 1.395], [1.317, 2.72, 10.523], [9.897, 3.935, 8.561], [10.777, 8.197, 5.339], [1.811, 5.563, 7.483], [2.13, 9.5, 10.611], [5.34, 3.006, 9.406]], "O": [[11.695, 10.081, 6.624], [10.927, 2.445, 5.747], [6.837, 6.656, 10.942], [0.649, 3.297, 7.687], [2.054, 8.202, 3.418], [6.203, 9.877, 7.517], [5.468, 4.347, 4.334], [0.177, 3.082, 1.892], [5.115, 5.098, 6.912], [0.162, 4.979, 9.83], [11.495, 7.756, 2.437], [11.319, 7.582, 10.108], [10.782, 0.607, 3.846], [8.158, 1.923, 10.218], [1.661, 1.542, 5.916], [3.882, 0.952, 4.662], [1.182, 6.576, 5.303], [6.068, 6.713, 3.422], [1.37, 0.905, 2.676], [10.032, 10.122, 11.258], [4.49, 10.271, 5.595], [8.594, 7.466, 3.927], [11.695, 10.548, 9.276], [0.386, 10.225, 3.305], [2.24, 3.017, 3.856], [6.133, 9.069, 10.045], [7.861, 1.384, 7.677], [9.809, 3.022, 3.394], [9.033, 0.592, 0.363], [9.257, 11.515, 9.132], [9.589, 8.969, 8.858], [1.441, 9.285, 1.027], [3.759, 5.163, 9.303], [4.254, 10.646, 9.187], [10.698, 2.14, 10.483], [1.331, 5.734, 2.786], [11.289, 11.68, 1.276], [4.543, 4.922, 2.03], [4.296, 7.383, 10.884], [6.113, 8.515, 0.825], [4.268, 0.567, 7.213], [4.889, 3.252, 11.748], [10.522, 5.236, 2.145], [9.193, 10.165, 1.947], [6.422, 2.902, 6.263], [6.631, 11.655, 9.426], [9.024, 6.489, 9.556], [3.572, 6.156, 4.158], [4.891, 7.751, 6.663], [2.988, 5.133, 0.013], [6.315, 0.382, 5.622], [10.741, 6.79, 7.59], [2.049, 10.998, 7.995], [7.427, 4.499, 9.307], [3.736, 3.209, 5.996], [2.691, 2.938, 1.333], [6.613, 8.828, 5.041], [11.716, 0.775, 7.654], [6.603, 6.824, 8.392], [0.322, 6.213, 0.389], [8.561, 1.582, 5.146], [3.068, 1.24, 9.45], [1.95, 6.869, 10.185], [9.489, 3.157, 0.748], [7.064, 6.412, 5.852]], "Si": [[0.367, 2.045, 6.763], [7.31, 1.539, 6.148], [0.438, 6.329, 10.595], [5.822, 7.938, 11.212], [0.031, 6.214, 1.956], [2.874, 2.165, 5.079], [1.606, 2.502, 2.448], [5.213, 3.887, 5.834], [5.84, 10.271, 9.052], [10.183, 7.448, 8.915], [5.545, 9.183, 6.19], [9.408, 1.956, 11.381], [3.354, 0.051, 8.464], [10.133, 10.27, 9.659], [2.035, 6.663, 3.975], [3.879, 4.025, 0.851], [0.416, 11.015, 7.749], [7.995, 0.688, 9.152], [4.904, 5.585, 3.433], [5.92, 6.51, 6.991], [3.381, 6.073, 10.536], [0.047, 11.733, 2.791], [10.415, 3.602, 2.013], [4.725, 0.07, 5.737], [10.029, 1.875, 4.516], [7.442, 6.051, 9.56], [9.829, 11.046, 0.834], [7.144, 7.355, 4.506], [0.951, 8.925, 2.461]]}}, "structure_relaxed_by_dft": {"cubic_cell_side_angstrom": 11.73, "positions_angstrom": {"Ba": [[8.527, 7.848, 1.309], [1.264, 2.693, 10.459], [9.865, 3.981, 8.342], [10.661, 7.964, 5.318], [2.03, 5.32, 7.385], [2.071, 9.49, 10.596], [5.386, 3.013, 9.381]], "O": [[0.058, 9.667, 6.702], [10.909, 2.515, 5.686], [6.591, 6.533, 10.942], [0.703, 3.076, 7.728], [1.939, 8.116, 3.618], [6.184, 9.796, 7.511], [5.42, 4.301, 4.273], [0.151, 3.071, 1.875], [5.132, 5.042, 6.884], [0.203, 4.963, 9.648], [11.44, 7.751, 2.38], [11.299, 7.585, 9.874], [10.751, 0.684, 3.771], [8.01, 1.929, 10.209], [1.662, 1.48, 5.816], [3.918, 0.96, 4.609], [1.047, 6.262, 5.281], [5.948, 6.712, 3.43], [1.412, 0.914, 2.63], [9.98, 10.043, 11.21], [4.46, 10.191, 5.58], [8.53, 7.372, 3.817], [11.628, 10.533, 9.231], [0.399, 10.203, 3.321], [2.245, 3.032, 3.812], [6.096, 9.005, 10.057], [7.801, 1.383, 7.652], [9.725, 3.095, 3.382], [9.024, 0.617, 0.357], [9.211, 11.517, 9.134], [9.474, 8.988, 8.781], [1.619, 9.198, 1.145], [3.942, 5.285, 9.255], [4.207, 10.56, 9.139], [10.567, 2.208, 10.357], [1.345, 5.724, 2.672], [11.289, 11.603, 1.224], [4.43, 4.976, 2.0], [4.173, 7.47, 10.976], [6.129, 8.474, 0.925], [4.274, 0.578, 7.171], [4.901, 3.286, 11.698], [10.471, 5.264, 2.064], [9.181, 10.137, 1.978], [6.393, 2.857, 6.191], [6.572, 11.58, 9.407], [8.897, 6.651, 9.849], [3.488, 6.049, 4.226], [4.887, 7.678, 6.643], [2.93, 5.114, 11.67], [6.323, 0.323, 5.59], [10.235, 6.63, 7.561], [2.036, 11.01, 7.951], [7.492, 4.502, 9.3], [3.701, 3.2, 5.97], [2.657, 2.951, 1.276], [6.62, 8.778, 5.038], [11.525, 0.566, 7.324], [6.66, 6.793, 8.352], [0.294, 6.25, 0.269], [8.555, 1.572, 5.13], [3.118, 1.272, 9.43], [1.967, 6.861, 10.016], [9.396, 3.187, 0.738], [7.056, 6.351, 5.798]], "Si": [[0.362, 1.932, 6.682], [7.291, 1.501, 6.11], [0.453, 6.328, 10.402], [5.741, 7.92, 11.259], [0.047, 6.231, 1.848], [2.875, 2.144, 5.017], [1.599, 2.516, 2.407], [5.195, 3.851, 5.782], [5.798, 10.188, 9.041], [9.975, 7.438, 8.897], [5.532, 9.118, 6.175], [9.308, 2.0, 11.299], [3.36, 0.079, 8.431], [10.069, 10.246, 9.612], [1.948, 6.526, 4.002], [3.837, 4.045, 0.815], [0.429, 10.829, 7.665], [7.918, 0.703, 9.132], [4.818, 5.562, 3.426], [5.944, 6.458, 6.972], [3.391, 6.124, 10.475], [0.081, 11.69, 2.755], [10.335, 3.633, 1.985], [4.724, 0.053, 5.697], [9.99, 1.927, 4.473], [7.384, 6.044, 9.616], [9.796, 10.999, 0.836], [7.097, 7.308, 4.45], [0.989, 8.882, 2.537]]}}, "run_times": ["melt and quench on the learned potential PET-MAD-S 1.6 (with VASP's single points, to correct its pressure), 6 runs (99 to 101 atoms): 5,022 to 6,612 s each on 4 vCPUs (AMD EPYC).", "r²SCAN+rVV10 relaxation in VASP, 6 runs (99 to 101 atoms): 359 to 1,513 s each on 16 vCPUs (AMD EPYC, Intel Xeon).", "r²SCAN response to a field in VASP, 4 runs (99 to 101 atoms): 943 to 3,124 s each on 16 vCPUs (AMD EPYC, Intel Xeon).", "r²SCAN+rVV10 force constants in VASP, 4 runs (99 to 101 atoms): 299 to 1,039 s each on 16 vCPUs (AMD EPYC, Intel Xeon).", "r²SCAN+rVV10 elastic constants in VASP, 6 runs (99 to 101 atoms): 711 to 1,891 s each on 16 vCPUs (AMD EPYC, Intel Xeon).", "HSE06 levels in VASP, 4 runs (99 to 101 atoms): 129 to 239 s each on 16 vCPUs (AMD EPYC, Intel Xeon).", "r²SCAN optical spectrum in VASP, 4 runs (99 to 101 atoms): 282 to 1,017 s each on 16 vCPUs (AMD EPYC).", "r²SCAN response to a field in VASP (again, by damped steps, as the Born charges had missed their sum rule), 2 runs (99 to 101 atoms): 959 to 4,620 s each on 16 vCPUs (AMD EPYC)."]}